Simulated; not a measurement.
{"formula": "C14H13N5O2S", "space_group": "P-1", "property": "effective masses", "method": {"name": "r²SCAN+rVV10 without spin–orbit coupling or phonons, as the bare bands' conductivity masses, averaged over each edge's carriers at 300 K", "program": "The DFT code and BoltzTraP2 26.3.1"}, "notes": ["A carrier's mass is the harmonic mean over directions.", "The distance to the next band is the least at one k-point, among the states within 0.1 eV of the edge.", "A density-of-states mass gives the effective density of states at 300 K, and can lie under the conductivity mass where a band isn't parabolic.", "Values are capped at 50 mₑ. A heavier mass is only rough, and the interpolation's noise can make it far too light.", "Coordinates of k are in the reciprocal axes of the conventional cell."], "caution": "Some of these results are doubtful; see the notes after them.", "structure": {"cell": {"a": 7.653, "b": 8.767, "c": 11.33, "alpha": 68.47, "beta": 85.52, "gamma": 73.81}, "sites": [["C", "2i", 0.0077, 0.2596, 0.351], ["C", "2i", 0.0427, 0.7934, 0.8332], ["C", "2i", 0.0821, 0.0476, 0.2097], ["C", "2i", 0.0819, 0.6868, 0.7638], ["C", "2i", 0.138, 0.1011, 0.3963], ["C", "2i", 0.1738, 0.9952, 0.3248], ["C", "2i", 0.2265, 0.0577, 0.5197], ["C", "2i", 0.253, 0.1322, 0.6907], ["C", "2i", 0.2706, 0.214, 0.9044], ["C", "2i", 0.3599, 0.5068, 0.3746], ["C", "2i", 0.421, 0.874, 0.7011], ["C", "2i", 0.4628, 0.2884, 0.2623], ["C", "2i", 0.4663, 0.3426, 0.364], ["C", "2i", 0.4653, 0.2221, 0.9074], ["H", "2i", 0.0217, 0.6606, 0.5925], ["H", "2i", 0.1063, 0.9666, 0.1542], ["H", "2i", 0.1847, 0.5667, 0.7989], ["H", "2i", 0.1827, 0.2935, 0.9525], ["H", "2i", 0.2674, 0.5816, 0.2927], ["H", "2i", 0.2725, 0.8726, 0.3599], ["H", "2i", 0.2802, 0.4841, 0.4607], ["H", "2i", 0.2567, 0.085, 0.9496], ["H", "2i", 0.3839, 0.3574, 0.1749], ["H", "2i", 0.45, 0.5811, 0.3806], ["H", "2i", 0.4754, 0.3531, 0.8674], ["H", "2i", 0.4471, 0.8506, 0.1453], ["H", "2i", 0.484, 0.8324, -0.0057], ["O", "2i", 0.1277, 0.8371, 0.0065], ["O", "2i", 0.2207, 0.5824, 1.0014], ["N", "2i", 0.1378, 0.7339, 0.9555], ["N", "2i", 0.1794, 0.17, 0.5755], ["N", "2i", 0.3519, 0.9073, 0.5795], ["N", "2i", 0.371, 0.9895, 0.7573], ["N", "2i", 0.4216, 0.7743, 0.5401], ["S", "2i", 0.1657, 0.2976, 0.7473]], "relaxed_in": "r²SCAN+rVV10", "starting_structure": "a measured one from the Crystallography Open Database"}, "values": {"electron_mass_mₑ": 9.1, "electron_masses_by_direction_mₑ": {"at 24° from [1−11]": 6.1, "at 7° from [11−1]": 8.3, "at 21° from b": 22}, "electron_density_of_states_mass_mₑ": 7.9, "effective_density_of_conduction_states_at_300_K_per_cm3": 5.6e+20, "conduction_bottom_at": "near k = (−0.38, 0.17, 0.25)", "distance_to_the_next_conduction_band_eV": 0.08, "hole_mass_mₑ": 42, "hole_masses_by_direction_mₑ": {"at 15° from c": 24, "at 21° from the normal to the ac plane": 47, "at 19° from a": "over 50"}, "hole_density_of_states_mass_mₑ": 16, "effective_density_of_valence_states_at_300_K_per_cm3": 1.6e+21, "valence_top_at": "near k = (0.4, 0.5, 0.33)", "distance_to_the_next_valence_band_eV": 0.01}, "ground_state": {"method": "r²SCAN+rVV10", "program": "dft", "energy_above_hull_meV_per_atom": 316, "magnetic_order": "none"}, "notes_on_the_results": {"notes": ["Holes, whose edge lies at a point near k = (0.4, 0.5, 0.33): 24.2 mₑ at 15° from c, 46.7 at 21° from the normal to the ac plane and 100 at 19° from a, with a harmonic mean of 41.5. Their density-of-states mass, with all bands and valleys, is 16.0 mₑ. At the edge's own wavevector, the next band lies 0.05 eV lower. Among the states within 0.1 eV of the edge, that vertical distance falls to about 0.01 eV.", "HSE06 puts the valence top at zone-boundary point k = (0.5, 0.5, 0.5), so the holes' masses may differ from these.", "The remaining notes are on the crystal's structure and ground state.", "In our tests on crystals of molecules, so narrow a gap in r²SCAN+rVV10 was typically 25 to 40% narrower than HSE06's, which may itself be too narrow."], "on_the_method": {"known_error": "We have no test on crystals of molecules or on bands as narrow as its electrons' and holes', whose masses depend strongly on the functional, and whose real carriers often hop as small polarons."}}, "run_times": {"this_property": ["r²SCAN+rVV10 single point with band energies, 6 runs (70 atoms, 18 k-points): from 18 s (bands at 2 k-points) to 83 s (bands at 302 k-points) on 16 vCPUs, summing to 4.8 min.", "BoltzTraP2, band interpolation and Boltzmann transport (70 atoms, 4 bands, 383 irreducible k-points): 4 s on 4 vCPUs (AMD EPYC).", "Together these used 77 vCPU-minutes."]}}